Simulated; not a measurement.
{"formula": "Dy2NiSn6", "space_group": "Cmmm", "property": "Bader charges", "method": {"name": "r²SCAN, with Bader's analysis of the density", "program": "our DFT code", "known_error": "In our tests on ten compounds of lanthanides with 4f in the core, our DFT code's charge on the lanthanide was 0.03 to 0.08 e higher than VASP's, and no other element's differed by more."}, "notes": ["Sites are numbered by element in the order of the structure's list, and are given only where an element's atoms differ by 0.05 e or more.", "A Bader charge is not an oxidation state: in a salt it's usually smaller, and in an alloy it also counts how the atoms share the space.", "Our own script averages the atoms' charges, and gives any maximum of the density on a bond between two like atoms of a non-metal or metalloid to those atoms.", "Electrons between the atoms, as in an electride, count as an atom's unless the density has a maximum there.", "The values leave out spin–orbit coupling.", "The remaining notes are on the crystal's structure and ground state.", "Dy is calculated as trivalent, with its 4f electrons held in the core, so their moment and levels are left out. Its PAW file is pslibrary's, regenerated with an added f projector that was set by agreement with VASP.", "The ground state's values with spin–orbit coupling are our DFT code's without it, plus the changes that VASP finds in r²SCAN, since our DFT code can't add it with our PAW files that hold 4f electrons in the core."], "values": {"mean_charges_e": {"Dy": 1.44, "Ni": -0.53, "Sn": -0.39}, "charges_of_unlike_sites_e": {"Sn1": -0.13, "Sn2": -0.11, "Sn3": -0.93}, "mean_basin_volumes_Å3": {"Dy": 18.4, "Ni": 15.0, "Sn": 27.4}}, "structure": {"cell": {"a": 4.325, "b": 22.806, "c": 4.384}, "sites": [["Dy", "4i", 0, 0.1755, 0], ["Ni", "2c", 0.5, 0, 0.5], ["Sn", "4i", 0, 0.4318, 0], ["Sn", "4j", 0, 0.0688, 0.5], ["Sn", "4j", 0, 0.2934, 0.5]], "relaxed_in": "r²SCAN", "starting_structure": "a calculated one from the Materials Project"}, "ground_state": {"method": "r²SCAN", "program": "our DFT code", "energy_above_hull_meV_per_atom": 0, "magnetic_order_without_4f_moments": "none"}, "run_times": {"this_property": ["Our DFT code, r²SCAN single point with Bader charges (9 atoms, 480 k-points): 45 s on 4 vCPUs (AMD EPYC)."]}}